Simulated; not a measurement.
{"formula": "Li2YAcTe4", "space_group": "P2/m", "property": "relaxed structure and formation energy", "method": {"name": "r²SCAN+rVV10", "program": "dft", "known_error": "On compounds with a large volume per atom in our tests, it missed measured formation enthalpies by 0.06 eV per atom and volumes by 1.7% on average."}, "notes": ["A learned potential took the relaxation's first steps, and DFT finished it. No distortion of lower symmetry was looked for, except any that an order of spins or orbitals brings, so the crystal may be unstable against one.", "The values with spin–orbit coupling rest on a further run, with no atom moved. All the others leave it out.", "The hull is built from a list of measured and predicted phases of these elements, in the same method. Most of those were relaxed by a learned potential and then loosely by DFT, which in a few left the potential's cell as it was.", "In our tests the cohesive energies of 22 transition metals missed by 0.4 eV per atom on average, and a compound carries its elements' errors in proportion.", "A label such as Li1 counts that element's sites, in the structure's order.", "The formation energy is relative to bcc Li, hcp Y (ferromagnetic in r²SCAN+rVV10, unlike the real metal; the moments lower that metal by about 40 meV per Y atom), fcc Ac and trigonal Te.", "Our list of phases has no other structure of this formula, so none was compared.", "Actinium has no stable isotope, so this crystal is radioactive.", "The gap in r²SCAN+rVV10 is typically 20 to 30% too narrow, by our tests.", "With spin–orbit coupling a gap in r²SCAN+rVV10 is usually too narrow, so it needn't be nearer the real one than the gap without."], "structure": {"cell": {"a": 7.536, "b": 4.493, "c": 7.816, "beta": 110.1}, "sites": [["Li", "1a", 0, 0, 0], ["Li", "1f", 0, 0.5, 0.5], ["Y", "1e", 0.5, 0.5, 0], ["Ac", "1g", 0.5, 0, 0.5], ["Te", "2m", 0.2423, 0, 0.7635], ["Te", "2n", 0.2332, 0.5, 0.2266]], "relaxed_in": "r²SCAN+rVV10", "before_relaxation": {"source": "a calculated one from the Alexandria database", "space_group": "P2/m", "cell": {"a": 7.573, "b": 4.516, "c": 7.846, "beta": 110.1}, "sites": [["Li", "1a", 0, 0, 0], ["Li", "1f", 0, 0.5, 0.5], ["Y", "1e", 0.5, 0.5, 0], ["Ac", "1g", 0.5, 0, 0.5], ["Te", "2m", 0.242, 0, 0.7631], ["Te", "2n", 0.2331, 0.5, 0.2269]]}}, "values": {"formation_energy_eV_per_atom": -1.539, "energy_above_hull_meV_per_atom": 48, "cohesive_energy_eV_per_atom": 4.22, "band_gap_eV": 1.37, "gap_is_direct": false, "least_direct_gap_eV": 1.4, "density_g_per_cm3": 5.61, "volume_Å3_per_atom": 31.07, "magnetic_order": "none", "formation_energy_with_spin_orbit_eV_per_atom": -1.532, "band_gap_with_spin_orbit_eV": 1.15, "least_direct_gap_with_spin_orbit_eV": 1.18, "dimensions_of_bonding": 3, "is_polar": false, "nearest_neighbours_Å": {"Li–Te": 3.01, "Y–Te": 3.1, "Ac–Te": 3.27}, "neighbours": {"Li1": "6 Te (2 at 3.01 and 4 at 3.02 Å) [LiTe₆ octahedron, angles 84 to 96°]", "Li2": "6 Te (4 at 3.17 and 2 at 3.20 Å) [LiTe₆ octahedron, angles 84 to 96°]", "Y": "6 Te (2 at 3.10 and 4 at 3.13 Å) [YTe₆ octahedron, angles 87 to 93°]", "Ac": "6 Te (4 at 3.27 and 2 at 3.28 Å) [AcTe₆ octahedron, angles 87 to 93°]", "Te1": "3 Li (1 at 3.01 and 2 at 3.17 Å), 2 Y at 3.13 Å and 1 Ac at 3.28 Å", "Te2": "3 Li (2 at 3.02 and 1 at 3.20 Å), 1 Y at 3.10 Å and 2 Ac at 3.27 Å"}, "lowest_mixture_of_other_formulas": [{"formula": "LiYTe2", "space_group": "R-3m", "share_of_atoms": 0.5, "formation_energy_eV_per_atom": -1.532, "structure_is_by_analogy": true}, {"formula": "Ac2Te3", "space_group": "Pnma", "share_of_atoms": 0.312, "formation_energy_eV_per_atom": -1.921, "structure_is_by_analogy": true}, {"formula": "Li2Te", "space_group": "Fm-3m", "share_of_atoms": 0.188, "formation_energy_eV_per_atom": -1.178, "structure_is_from": "the Materials Project"}], "energy_above_that_mixture_meV_per_atom": 48}, "notes_on_the_results": {"notes": ["Through its 6 Te, Li1 shares edges with 6 Li, 4 Y and 2 Ac, and corners with 6 Ac. Through its 6 Te, Li2 shares edges with 6 Li, 2 Y and 4 Ac, and corners with 6 Y. Through its 6 Te, Y shares edges with 6 Li, 2 Y and 4 Ac, and corners with 6 Li. Through its 6 Te, Ac shares edges with 6 Li, 4 Y and 2 Ac, and corners with 6 Li.", "No moments survive from a start with parallel spins.", "The band gap is indirect, from Γ to the zone-boundary point k = (0.5, 0.5, −0.5). The least direct gap lies at Γ. Here k is in the reciprocal axes of the conventional cell."]}, "run_times": {"relaxation_and_ground_state": ["The learned potential PET-MAD, first guess at the structure, which DFT may not use (8 atoms): 9 s on 4 vCPUs (AMD EPYC).", "r²SCAN+rVV10 single point, 2 runs (8 atoms): 33 s (32 k-points) and 60 s (36 k-points, spin-polarised) on 4 vCPUs (Intel Xeon).", "r²SCAN+rVV10 relaxation (8 atoms, 36 k-points, 8 steps): 3.4 min on 4 vCPUs (Intel Xeon).", "r²SCAN+rVV10 relaxation (8 atoms, 150 k-points, 4 steps): 19 s on 16 vCPUs (AMD EPYC).", "r²SCAN+rVV10 single point with band energies (8 atoms, 36 k-points, bands at 94 k-points): 12 s on 16 vCPUs (Intel Xeon).", "r²SCAN+rVV10 single point with band energies (8 atoms, 36 k-points, bands at 19 k-points): 30 s on 4 vCPUs (Intel Xeon).", "r²SCAN+rVV10+SOC single point with band energies, 2 runs (8 atoms, 32 k-points): 16 s (bands at 12 k-points) and 4.9 min (with a search for the band edges over many further k-points) on 16 vCPUs.", "Together these used 1.9 vCPU-hours."]}}